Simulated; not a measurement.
{"formula": "CuIn5S8", "space_group": "P-42m", "property": "orbital make-up of the electronic states", "method": {"name": "r²SCAN, with Löwdin's projections of the states", "program": "our DFT code", "known_error": "In our tests on 61 crystals, our DFT code and VASP agreed within 0.05 eV on a centre and 1 point on a share nine times in ten, but another choice of orbitals often changes a share by 10 to 60% of itself, and typically moves a centre by 0.1 eV, or by 0.3 for an early metal's d and 0.7 for a metal's p."}, "notes": ["Our DFT code projects the states on free atoms' orbitals, made orthogonal by Löwdin's method, and our own script averages over energy, so counts and shares are approximate.", "A shell's centre is the mean energy of the middle 80% of its filled states, over all its element's atoms, and its marks are the means around their 10% and 90% points. Its count includes its share of the bonds, so a formally empty shell has one too.", "Energies are from the valence-band top, and states are counted down to −12 eV, or −17 for In 5s, In 5p and S 3p. A shell may have gaps between its marks, so its centre is a mean and needn't be a level. Weight in a distant band can pull a mark far out, and the centre too.", "The shares of the highest filled and the lowest empty state are means over any states that are degenerate with them. Those within 0.3 eV can differ, since a flatter band nearby can outweigh that state.", "The rest of the states lies in shells that aren't named, such as most elements' outer s, or in no orbital, as between the atoms. Most metals' empty p shells aren't projected on, so their neighbours' counts and shares take in part of that weight.", "These states are calculated without spin–orbit coupling, which would split In 5p.", "The remaining notes are on the crystal's structure and ground state.", "r²SCAN puts Cu's and Ag's filled d levels too high, so such a compound's gap is typically 0.6 to 1.1 eV too narrow, and can close."], "values": {"filled_shells": {"Cu 3d": {"electrons_per_atom": 9.7, "centre_eV": -1.09, "lower_mark_eV": -3.0, "upper_mark_eV": -0.1}, "In 5s": {"electrons_per_atom": 1.0, "centre_eV": -6.95, "lower_mark_eV": -13.4, "upper_mark_eV": -4.1}, "In 5p": {"electrons_per_atom": 1.5, "centre_eV": null, "lower_mark_eV": null, "upper_mark_eV": -2.4}, "S 3p": {"electrons_per_atom": 4.7, "centre_eV": -3.22, "lower_mark_eV": -5.8, "upper_mark_eV": -1.4}}, "shares_within_0.3_eV_of_the_valence_band_top_percent": {"Cu 3d": 57, "S 3p": 36, "In 5p": 3, "In 5s": 1, "the rest": 4}, "shares_within_0.3_eV_of_the_conduction_band_bottom_percent": {"In 5s": 42, "S 3p": 32, "Cu 3d": 4, "In 5p": 2, "the rest": 20}, "shares_of_the_highest_filled_state_percent": {"Cu 3d": 51, "S 3p": 46, "In 5s": 1, "the rest": 2}, "shares_of_the_lowest_empty_state_percent": {"In 5s": 45, "S 3p": 28, "Cu 3d": 3, "the rest": 23}}, "structure": {"cell": {"a": 5.606, "c": 11.099}, "sites": [["Cu", "1a", 0, 0, 0], ["In", "1b", 0.5, 0.5, 0.5], ["In", "4m", 0, 0.5, 0.2366], ["S", "4n", 0.2365, 0.2365, 0.3796], ["S", "4n", 0.2488, 0.2488, 0.8915]], "relaxed_in": "r²SCAN", "starting_structure": "a guess, made by putting other elements into another crystal's structure, and relaxing or resizing it with learned potentials"}, "ground_state": {"method": "r²SCAN", "program": "our DFT code", "energy_above_hull_meV_per_atom": 38, "magnetic_order": "none"}, "notes_on_the_results": {"notes": ["Part of In 5p lies far down, among the s bands, which pull its lower mark down to −13.4 eV, and can pull its centre too, which comes out at −6.26 eV, so neither is given as a value.", "The remaining notes are on the crystal's structure and ground state.", "The crystal lies 38 meV per atom above another structure of this formula, one from the Materials Project in space group F-43m."]}, "run_times": {"this_property": ["Our DFT code, r²SCAN single point with density of states (14 atoms, 75 k-points, 500-point k-mesh for the density of states): 24 s on 16 vCPUs (AMD EPYC)."]}}